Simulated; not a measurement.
{"formula": "YRu2SiP", "space_group": "I4mm", "property": "relaxed structure and formation energy", "method": {"name": "r²SCAN", "program": "dft", "known_error": "On compounds other than oxides and halides in our tests, it missed measured formation enthalpies by 0.06 eV per atom and volumes by 1.6% on average. Its competing phases and elements may have used one too. Put on one zero, their energies agreed within 0.13 meV per atom in nine of ten, but about one magnetic run in fifty ended in another state."}, "notes": ["A learned potential took the relaxation's first steps, and DFT finished it. No distortion of lower symmetry was looked for, except any that an order of spins or orbitals brings, so the crystal may be unstable against one.", "The hull is built from a list of measured and predicted phases of these elements, in the same method. Most of those were relaxed by a learned potential and then loosely by DFT, which in a few left the potential's cell as it was.", "In our tests the cohesive energies of 22 transition metals missed by 0.4 eV per atom on average, and a compound carries its elements' errors in proportion.", "The states at the Fermi level are averaged over about 0.1 eV.", "Our list of phases has no other structure of this formula, so none was compared."], "structure": {"cell": {"a": 4.095, "c": 9.533}, "sites": [["Y", "2a", 0, 0, 0], ["Ru", "4b", 0, 0.5, 0.246], ["Si", "2a", 0, 0, 0.3712], ["P", "2a", 0, 0, 0.6289]], "relaxed_in": "r²SCAN", "before_relaxation": {"source": "a calculated one from the Open Quantum Materials Database", "space_group": "I4mm", "cell": {"a": 4.115, "c": 9.592}, "sites": [["Y", "2a", 0, 0, 0], ["Ru", "4b", 0, 0.5, 0.2466], ["Si", "2a", 0, 0, 0.3732], ["P", "2a", 0, 0, 0.629]]}}, "values": {"formation_energy_eV_per_atom": -1.109, "energy_above_hull_meV_per_atom": 0, "cohesive_energy_eV_per_atom": 6.06, "band_gap_eV": 0.0, "states_at_fermi_level_per_eV_per_atom": 0.31, "unenhanced_sommerfeld_coefficient_mJ_per_K2_per_mol_of_atoms": 0.73, "density_g_per_cm3": 7.27, "volume_Å3_per_atom": 15.99, "magnetic_order": "none", "dimensions_of_bonding": 3, "is_polar": true, "nearest_neighbours_Å": {"Ru–P": 2.33, "Ru–Si": 2.37, "Y–Ru": 3.11}, "neighbours": {"Y": "8 Ru (4 at 3.11 and 4 at 3.17 Å), 4 Si at 3.15 Å and 4 P at 3.15 Å [1 more P at 3.54 Å]", "Ru": "2 P at 2.33 Å, 2 Si at 2.37 Å, 4 Ru at 2.90 Å and 4 Y (2 at 3.11 and 2 at 3.17 Å)", "Si": "4 Ru at 2.37 Å, 1 P at 2.46 Å and 4 Y at 3.15 Å [1 more Y at 3.54 Å]", "P": "4 Ru at 2.33 Å, 1 Si at 2.46 Å and 4 Y at 3.15 Å"}, "lowest_mixture_of_other_formulas": [{"formula": "Y5Ru19P12", "space_group": "P-62m", "share_of_atoms": 0.379, "formation_energy_eV_per_atom": -0.937, "structure_is_from": "the Materials Project"}, {"formula": "YRu2Si2", "space_group": "I4/mmm", "share_of_atoms": 0.368, "formation_energy_eV_per_atom": -0.97, "structure_is_from": "the Materials Project"}, {"formula": "YP", "space_group": "Fm-3m", "share_of_atoms": 0.147, "formation_energy_eV_per_atom": -1.872, "structure_is_from": "the Materials Project"}, {"formula": "RuSi", "space_group": "P2_13", "share_of_atoms": 0.105, "formation_energy_eV_per_atom": -0.66, "structure_is_from": "the Materials Project"}], "energy_above_that_mixture_meV_per_atom": -52}, "notes_on_the_results": {"notes": ["Through its 4 P, Y shares edges with 4 Y, and corners with 4 Y (Y–P–Y 134°). That count leaves out Ru and Si.", "The formation energy is relative to hcp Y (ferromagnetic in r²SCAN, unlike the real metal; the moments lower that metal by about 40 meV per Y atom), hcp Ru, diamond Si and black P (measured enthalpies usually start from red P or else from white P, which lies higher).", "The relaxed crystal is itself among the listed phases, one from OQMD.", "No lower state came from starting with parallel spins."]}, "run_times": {"relaxation_and_ground_state": ["The learned potential PET-MAD, first guess at the structure, which DFT may not use (5 atoms): 13 s on 4 vCPUs (AMD EPYC).", "r²SCAN single point, 5 runs (5 atoms): from 6 s (400 k-points, light settings) to 16 s (128 k-points, spin-polarised) on 4 vCPUs (AMD EPYC), summing to 51 s.", "r²SCAN relaxation (5 atoms, 512 k-points, 6 steps): 17 s on 4 vCPUs (AMD EPYC).", "r²SCAN single point with band energies (5 atoms, 576 k-points, bands at 284 k-points): 18 s on 4 vCPUs (AMD EPYC).", "Together these used 6.6 vCPU-minutes."]}}